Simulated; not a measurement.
{"series": "Ir(CO)* → Ir* + CO* on IrSi(011)", "what_changes": "the layer that covers the face", "about": "These values are gathered from the members' own records, and the series may have further members that aren't given here. A pair of members is compared in the methods that have both. The methods disagree on it if two put it in opposite orders, each by more than any stated margin, and it's otherwise too close to tell if one is within that margin. Signs are counted likewise. A percentage is null where the mean size is within the margin. Agreement between methods doesn't show that they're right.", "quantities": [{"quantity": "the top above the reactants, in eV", "methods_and_checks": ["Plane-wave PAW DFT. rev-vdW-DF2 made the structures and vibrations, from starts that learned potentials proposed, and r²SCAN+rVV10, optB88-vdW and RPBE are single points on those structures. optB88-vdW is close kin to rev-vdW-DF2, so their agreement shows little. RPBE has no dispersion, so it binds large fragments too weakly, to the slab and to each other. A star marks what is adsorbed. Energies are electronic, with no zero-point energy unless they say so. PET-MAD ran with D3 dispersion. A covered cell keeps its whole layer, and no barrier to getting through that is counted. Against 15 barriers of small molecules on Ru, Rh, Ir and NiAl, derived from measurements (three are those of functionals that match molecular beams, one of them RPBE), the mean absolute error was 0.41 eV (46% of the mean size) in rev-vdW-DF2, 0.50 (55%) in r²SCAN+rVV10, 0.35 (39%) in optB88-vdW and 0.16 (18%) in RPBE. On average rev-vdW-DF2 put the 7 from the gas 0.56 eV (77%) too low, the 5 splittings on the surface 0.29 eV (31%) too low and the 3 recombinations 0.28 eV (22%) too high. In rev-vdW-DF2, 29 differences between them of over 0.2 eV (0.87 on average) were 58% off, and 86% had the right sign. So rev-vdW-DF2 missed our pass mark (0.2 eV and 25%, with differences under 50% off and 85% right in sign). RPBE met it. Trends between faces are barely tested. No measured case had a halogen, a precursor or a large ligand, or was on Mo or a silicide. That check is of clean faces. Among spectators only two values were checked, water's binding among O on Ru and CO's barrier to burning among O on Rh (with 0.44 of a layer, against the measured 0.5), and the mean absolute error was 0.18 eV (20% of the mean size) in rev-vdW-DF2, 0.33 (37%) in r²SCAN+rVV10, 0.18 (21%) in optB88-vdW and 0.27 (30%) in RPBE. These are too few for a pass."], "members": [{"member": "none", "rev-vdW-DF2": 1.49, "r²SCAN+rVV10": 1.62, "optB88-vdW": 1.48, "RPBE": 1.63}, {"member": "Si*, 24 in the cell, or 15.3 a nm²", "note": "On the lowest proposed path DFT couldn't converge this step's saddle, so the barrier is only an estimate, which may be too high or too low. Its own record lists doubts. ", "r²SCAN+rVV10": 0.57, "optB88-vdW": 0.63, "RPBE": 0.44}]}]}